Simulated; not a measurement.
{"formula": "Ca5Ga2Sb", "space_group": "I4/mcm", "property": "magnetic moments under pressure", "method": {"name": "r²SCAN, from cells of slightly less and more volume with the shape and atoms relaxed, at 0 K", "program": "dft", "known_error": "In our tests of r²SCAN on three strongly magnetic metals, the net moment's fall with pressure was within 12% of the measured one in two of them, but three times too small in YFe₂, and in 29 crystals whose d ln m/d ln V was 1 or more, another meta-GGA found no magnetic order in half, and typically differed by a factor of two in the rest."}, "notes": ["The values leave out spin–orbit coupling."], "caution": "The crystal's structure or ground state is in some doubt; see the notes after the results.", "structure": {"cell": {"a": 8.065, "c": 14.413}, "sites": [["Ca", "4c", 0, 0, 0], ["Ca", "16l", 0.1753, 0.6753, 0.1379], ["Ga", "8h", 0.3872, 0.8872, 0], ["Sb", "4a", 0, 0, 0.25]], "relaxed_in": "r²SCAN", "starting_structure": "a calculated one from the Alexandria database"}, "values": {"log_moment_slope_with_log_volume": -0.14, "hydrostatic_bulk_modulus_GPa": 34.6}, "ground_state": {"method": "r²SCAN", "program": "dft", "energy_above_hull_meV_per_atom": 10, "magnetic_order": "ferromagnetic", "kind_of_order_is_decided_in_this_method": false}, "notes_on_the_results": {"notes": ["With 2% less and more volume (steps of 0.02 in ln V), and the shape and atoms relaxed, in the same magnetic order, the pressure changes by +0.72 and −0.67 GPa, which is a bulk modulus of 34.6 GPa. Each 1% of volume changes a by 0.25% and c by 0.50%.", "The integral of the spin density's size, which is 0.26 μB per atom, changes by +0.19% when squeezed and by −0.36% when stretched, so d ln m/d ln V is −0.14. The net moment changes by +0.005 and −0.009 μB per formula unit.", "The remaining notes are on the crystal's structure and ground state.", "The magnetic order is undecided, since the lowest states are too close to rank with confidence. DFT often gives a metal weak moments that the real one lacks, so this one's may not be real."]}, "run_times": {"this_property": ["r²SCAN relaxation in a fixed cell, 5 runs (16 atoms, 200 k-points, spin-polarised): from 37 s (2 steps) to 76 s (3 steps) on 16 vCPUs (Intel Xeon), summing to 4.8 min."]}}